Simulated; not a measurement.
{"formula": "Mg2Pd", "space_group": "I4/mcm", "property": "relaxed structure and formation energy", "method": {"name": "r²SCAN", "program": "dft", "known_error": "On alloys and other crystals with few anions or none in our tests, it missed measured formation enthalpies by 0.05 eV per atom and volumes by 1.5% on average. Its competing phases and elements may have used any of our builds. Put on one zero, their energies agreed within 0.13 meV per atom in nine of ten, but about one magnetic run in fifty ended in another state."}, "notes": ["A learned potential took the relaxation's first steps, and DFT finished it. No distortion of lower symmetry was looked for, except any that an order of spins or orbitals brings, so the crystal may be unstable against one.", "The hull is built from a list of measured and predicted phases of these elements, in the same method. Most of those were relaxed by a learned potential and then loosely by DFT, which in a few left the potential's cell as it was.", "In our tests the cohesive energies of 22 transition metals missed by 0.4 eV per atom on average, and a compound carries its elements' errors in proportion.", "The states at the Fermi level are averaged over about 0.1 eV.", "The formation energy is relative to hcp Mg and fcc Pd (ferromagnetic in r²SCAN, unlike the real metal; the moments lower that metal by about 10 meV per Pd atom)."], "structure": {"cell": {"a": 6.319, "c": 5.65}, "sites": [["Mg", "8h", 0.178, 0.678, 0], ["Pd", "4a", 0, 0, 0.25]], "relaxed_in": "r²SCAN", "before_relaxation": {"source": "a calculated one from the Alexandria database", "space_group": "I4/mcm", "cell": {"a": 6.359, "c": 5.708}, "sites": [["Mg", "8h", 0.1787, 0.6787, 0], ["Pd", "4a", 0, 0, 0.25]]}}, "values": {"formation_energy_eV_per_atom": -0.525, "energy_above_hull_meV_per_atom": 0, "cohesive_energy_eV_per_atom": 3.03, "band_gap_eV": 0.0, "states_at_fermi_level_per_eV_per_atom": 0.24, "unenhanced_sommerfeld_coefficient_mJ_per_K2_per_mol_of_atoms": 0.56, "density_g_per_cm3": 4.57, "volume_Å3_per_atom": 18.8, "magnetic_order": "none", "dimensions_of_bonding": 3, "is_polar": false, "nearest_neighbours_Å": {"Mg–Pd": 2.72}, "neighbours": {"Mg": "4 Pd at 2.72 Å and 7 Mg (2 at 3.10, 1 at 3.18 and 4 at 3.29 Å)", "Pd": "8 Mg at 2.72 Å and 2 Pd at 2.82 Å"}, "lowest_mixture_of_other_formulas": [{"formula": "Mg5Pd2", "space_group": "P6_3/mmc", "share_of_atoms": 0.778, "formation_energy_eV_per_atom": -0.468, "structure_is_from": "the Materials Project"}, {"formula": "MgPd", "space_group": "Pm-3m", "share_of_atoms": 0.222, "formation_energy_eV_per_atom": -0.717, "structure_is_from": "the Materials Project"}], "energy_above_that_mixture_meV_per_atom": -2}, "notes_on_the_results": {"notes": ["Another structure of this formula, one from the Materials Project in space group Fd-3m, lies 3 meV per atom below the crystal, which counts as a tie, and its volume is about 4% smaller.", "The relaxed crystal is itself among the listed phases, one built by analogy with a form of Mg₂Pt.", "No lower state came from starting with parallel spins.", "Its electrons could fill whole bands, but these overlap the next by at least 1.51 eV."]}, "run_times": {"relaxation_and_ground_state": ["The learned potential PET-MAD, first guess at the structure, which DFT may not use (6 atoms): 9 s on 4 vCPUs (AMD EPYC).", "r²SCAN single point, 5 runs (6 atoms): from 7 s (7×7×7 k-mesh, light settings) to 12 s (768 k-points) on 4 vCPUs (Intel Xeon), summing to 48 s.", "r²SCAN relaxation (6 atoms, 7×7×7 k-mesh, 5 steps): 11 s on 4 vCPUs (Intel Xeon).", "r²SCAN relaxation (6 atoms, 768 k-points, 4 steps): 7 s on 16 vCPUs (Intel Xeon).", "r²SCAN single point with band energies (6 atoms, 8×8×8 k-mesh, bands at 197 k-points): 10 s on 4 vCPUs (Intel Xeon).", "Together these used 7.1 vCPU-minutes."]}}